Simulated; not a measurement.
{"formula": "FeCo3", "space_group": "Fm-3m", "property": "phonon-limited electrical resistivity", "method": {"name": "Harmonic phonons and their coupling to each spin's electrons by linear response in PBEsol, without spin–orbit coupling, and then the Boltzmann equation with the spins held in the ground state's order, whose result our own script scales to the converged plasma energies", "program": "dft", "known_error": "It leaves out magnons and disorder of the spins, and in our tests it gave 0.24 to 0.79 times the measured resistivities of seven magnets that are ordered at 300 K, and Fe's current a polarisation of 21%, against 77% measured in a film (arXiv:2412.20531)."}, "notes": ["The resistivity is the ordered model's. Scattering by disorder is left out, and can far outweigh the phonons', so the disordered alloy's may be many times higher.", "The mesh of phonons stands for a supercell 16 Å wide.", "The current is shared between the spins by Ziman's formula, as if only phonons scattered, and no collision flipped a spin.", "Magnons and disorder of the spins are left out. They add to the resistivity and mix the two spins' currents, the more so the nearer the ordering temperature is, which isn't calculated here.", "A magnet's phonons are interpolated plainly, with no correction from the mesh for the Fermi surface, which can put λ a fifth or more off.", "These numbers are for spins that are held in order, which can itself make directions differ. If the real crystal orders only below 300 K, or not at all, then at 300 K its current isn't polarised, and any disordered moments may scatter more than the phonons do.", "It's in PBEsol since the DFT code's linear response in r²SCAN doesn't take magnets.", "The remaining notes are on the crystal's structure and ground state.", "r²SCAN puts the magnetic metals Cr, Fe and Co too low in energy beside many of their compounds, so one that has been made can seem unstable, most of all where that element is among its competing phases.", "r²SCAN can give a metal moments that are too large, or that the real one lacks, and can choose the wrong order."], "caution": "Some of these results are doubtful; see the notes after them.", "values": {"resistivity_300K_microohm_cm": 3.7, "current_weighted_mean_free_path_300K_nm": 39, "currents_spin_polarisation_towards_the_majority_percent": 91, "carriers_by_spin": {"majority": {"plasma_energy_eV": 5.5, "states_at_fermi_level_per_eV_per_atom": 0.15, "electron_phonon_coupling_lambda": 0.12, "transport_electron_phonon_coupling": 0.11}, "minority": {"plasma_energy_eV": 4.4, "states_at_fermi_level_per_eV_per_atom": 1.2, "electron_phonon_coupling_lambda": 1.46, "transport_electron_phonon_coupling": 1.46}}}, "structure": {"cell": {"a": 5.634}, "sites": [["Fe", "4a", 0, 0, 0], ["Co", "4b", 0.5, 0.5, 0.5], ["Co", "8c", 0.25, 0.25, 0.25]], "relaxed_in": "r²SCAN", "starting_structure": "an ordered model of a disordered alloy, made by putting other elements into a structure from the Materials Project or the Crystallography Open Database and relaxing it with the learned potential PET-OMat"}, "ground_state": {"method": "r²SCAN", "program": "dft", "energy_above_hull_meV_per_atom": 29, "magnetic_order": "ferromagnetic"}, "notes_on_the_results": {"notes": ["The values aren't for the structure given, but for the one to which it relaxes again in PBEsol, where its volume is 3.7% smaller. The moments within its atoms' spheres are 12% smaller than the ground state's, and its net moment is 7.79 μB per formula unit, against the ground state's 8.57.", "Any mean free path isn't scaled to the converged plasma energies, and its convergence wasn't checked. With an eighth of the points on the mesh for the Fermi surface, the resistivity differs by 7%. For any spin that carries much of the current, the full mesh's density of states is within 3% of the converged one. There were 2 runs, in which the phonons' mesh, the k-points and the Fermi surface's mesh stood for supercells of the following widths. At 12, 35 and 102 Å, some phonons came out imaginary between the calculated wavevectors. The run at 16, 47 and 110 Å gave this result. Since another run had very soft or imaginary phonons, the crystal may be nearly unstable, and the result is rougher than usual."]}, "run_times": {"this_property": ["PBEsol single point (4 atoms, 6×6×6 k-mesh, spin-polarised): 4 s on 4 vCPUs (AMD EPYC).", "PBEsol relaxation, 2 runs (4 atoms, spin-polarised): 7 s (1,024 k-points, 5 steps) and 12 s (17×17×17 k-mesh, 7 steps) on 4 vCPUs (AMD EPYC).", "PBEsol DFPT electron–phonon coupling with its ground state and Boltzmann resistivity, stopped early after an imaginary phonon (4 atoms, 9×9×9 k-mesh, 3×3×3 q-mesh, spin-polarised): 7.4 min on 16 vCPUs (AMD EPYC).", "PBEsol DFPT electron–phonon coupling with its ground state and Boltzmann resistivity (4 atoms, 12×12×12 k-mesh, 4×4×4 q-mesh, 28×28×28 fine k- and q-mesh, spin-polarised): 7.6 min on 60 vCPUs (AMD EPYC).", "Together these used 9.6 vCPU-hours."]}}